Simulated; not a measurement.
{"formula": "Si", "space_group": "Fd-3m", "property": "point defect", "of": {"defect": "interstitial Ni"}, "method": {"name": "r²SCAN supercell at one k-point, searched from several starting structures in PBEsol, corrected for its size, and set against HSE06's band edges, with the energies of the states that are stable or nearly so from a larger supercell of 128 atoms", "program": "VASP 6.6.1, with our DFT code for the band edges and the permittivity, and pydefect 0.10.1 for the correction", "known_error": "Twenty-nine levels of Ti to Cu, nearly all in tetrahedral semiconductors, were 0.2 eV from measured ones on average, but both in gaps of over 3.5 eV were 0.8 too high; formation energies were 0.5 eV off for Schottky and Frenkel pairs, nearly all in halides, and a like calculation of neutral oxygen vacancies was 0.8 eV off; those tests had no larger supercell."}, "notes": ["Where Ni has a partly filled d or f shell, its levels are less sure, since r²SCAN misplaces such a shell."], "caution": "Some of these results are doubtful; see the notes after them.", "structure": {"origin_choice": 2, "cell": {"a": 5.444}, "sites": [["Si", "8a", 0.125, 0.125, 0.125]], "relaxed_in": "r²SCAN", "starting_structure": "a measured one from the Crystallography Open Database"}, "values": {"host_band_gap_eV": 1.15, "stable_charges": [0], "further_charges_may_be_stable": true, "transition_levels": [], "formation_energy_with_fermi_level_at_valence_band_top_eV": {"+3": 2.77, "+2": 2.03, "0": 1.91, "-1": 3.42}, "formation_energy_with_fermi_level_in_mid_gap_eV": 1.91, "growth_for_these_energies": {"favours_the_defect": "most", "chemical_potentials_from_elements_at_0_K_eV": {"Ni": -1.05}, "in_equilibrium_with": ["solid NiSi₂ from the Materials Project"]}}, "ground_state": {"method": "r²SCAN", "program": "our DFT code", "energy_above_hull_meV_per_atom": 0, "magnetic_order": "none"}, "notes_on_the_results": {"notes": ["Charges from +4 to −2 were calculated, in a supercell of 54 atoms whose images lie 11.5 Å apart. There, at one mean-value k-point, away from Γ, VASP relaxed 22 defect structures with PBEsol, and then, with r²SCAN, the best at each charge that the defect held. A relaxation stops, often at its first step in the second functional, once it is predicted to gain under 4 meV more in the first or 8 meV in the second, and that gain is counted. One that runs out of steps may have up to 50 meV left. The size correction (after Kumagai and Oba) uses a static permittivity of 11.7.", "Aligned by the mean electrostatic potential, HSE06's valence-band top lies 0.27 eV below r²SCAN's, and its conduction-band bottom 0.09 eV above r²SCAN's, whose gap is 0.79 eV with the supercell's settings. Unless it is said below, a deep level stays put while those edges move, so its depth changes by that edge's shift.", "With r²SCAN, VASP also relaxed the states that are stable or nearly so in a larger supercell, of 128 atoms whose images lie 15.4 Å apart, and corrected them likewise. That changed their energies by −0.01 eV at +2 and 0.00 eV at 0. The results include those changes, while the structures and any other state's energy are the first cell's. Counting from the valence-band top, the first cell alone gave no level in the gap.", "The defect is neutral at every Fermi level, with no level in the gap. No positive state was found to be stable in the gap (though the crossing (+2/0) lies only 0.06 eV inside the valence band). No negative state was found to be stable in the gap (though the crossing (0/−1) lies only 0.37 eV inside the conduction band).", "At a charge of 0, it has 10 Si at 2.39 to 2.75 Å.", "At a charge of +2 it or the atoms near it can rearrange, but the best such structure that was found misses being stable by 0.12 eV where it comes nearest: it has 6 Si at 2.29 to 2.33 Å.", "From its element at 0 K, whatever else that would form, it costs 1.05 eV less.", "These further numbers aren't settled. A state at a charge of +1 isn't counted, since a carrier is too loosely held for this method to be trusted on its energy. If it is counted, then by r²SCAN's own states, at +4, +3, +2, +1, 0, −1 and −2, (+1/0) lies 0.09 eV above the valence-band top. A carrier in a wide orbital is counted from its band edge there, and moves with it from r²SCAN to HSE06. The energy of so spread a hole depends on the cell. At its one k-point, the perfect crystal's highest filled level lies 0.16 eV below the valence-band top.", "These numbers aren't settled, and are only for information. With the Fermi level at the valence-band top, the formation energy came out at 4.38 eV at a charge of +4.", "With the Fermi level at the valence-band top, the formation energy is 5.23 eV at a charge of −2. By these runs that charge is never stable, and in a larger cell the defect may not keep it.", "At a charge of +3 and −1, where it isn't stable, the last carriers may be the band's own, which only so small a cell holds near the defect. Only the nearest neighbours are listed, so longer bonds may be left out.", "The remaining notes are on the crystal's structure and ground state.", "At its size, the gap in r²SCAN is typically 20 to 40% too narrow, by our tests, and can be under half the real one."]}, "run_times": {"this_property": ["Our DFT code, r²SCAN single point (2 atoms, 6×6×6 k-mesh): 5 s on 4 vCPUs (Intel Xeon).", "Our DFT code, HSE06 single point with band energies (2 atoms, 7×7×7 k-mesh, bands at 3 k-points): 4 s on 16 vCPUs (Intel Xeon).", "Our DFT code, r²SCAN single point with band energies (2 atoms, 432 k-points, bands at 4 k-points): 5 s on 4 vCPUs (Intel Xeon).", "Our DFT code, r²SCAN DFPT Γ-point phonons, permittivity and Born charges with their ground state (2 atoms, 7×7×7 k-mesh, 12×12×12 k-mesh for the density and further k-points of its own for the field's response): 14 s on 4 vCPUs (Intel Xeon).", "pydefect, finite-size charge corrections, 28 runs: 2 to 3 s each on 4 vCPUs, summing to 58 s.", "Its runs, timed or not, include those on the perfect crystal, and any on an element, but not those behind its hull of competing phases."]}}